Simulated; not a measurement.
{"formula": "Ag3NbSe2S2", "space_group": "Cmm2", "property": "point defect", "of": {"defect": "F on S's site"}, "method": {"name": "HSE06 supercell at one k-point, with the atoms held where r²SCAN+rVV10 left them after a search in PBEsol, and corrected for its size", "program": "VASP 6.6.1, with our DFT code for the band gap and the permittivities, and pydefect 0.10.1 for the correction"}, "notes": ["Charges from +1 to −1 were calculated, in a supercell of 48 atoms whose images lie 10.7 Å apart. There, at one mean-value k-point, away from Γ, VASP relaxed twelve defect structures with PBEsol, and then, with r²SCAN+rVV10, the best at each charge that the defect held. A relaxation stops, often at its first step in the second functional, once it is predicted to gain under 4 meV more in the first or 8 meV in the second, and that gain is counted. One that runs out of steps may have up to 50 meV left. The size correction (after Kumagai and Oba) uses a static permittivity of 5.5 to 5.7 by axis.", "Only the nearest neighbours are listed, so longer bonds may be left out.", "The remaining notes are on the crystal's structure and ground state.", "r²SCAN+rVV10 puts Cu's and Ag's filled d levels too high, so such a compound's gap is typically 0.6 to 1.1 eV too narrow, and can close."], "structure": {"cell": {"a": 8.347, "b": 8.773, "c": 6.051}, "sites": [["Ag", "2a", 0, 0, 0], ["Ag", "4c", 0.25, 0.25, 0.4981], ["Nb", "2a", 0, 0, 0.4995], ["Se", "4d", 0.2452, 0, 0.7348], ["S", "4e", 0, 0.2163, 0.2748]], "relaxed_in": "r²SCAN+rVV10", "starting_structure": "a calculated one from the Open Quantum Materials Database"}, "values": {"host_band_gap_eV": 2.28, "stable_charges": [1, 0, -1], "transition_levels": [{"charges": "+1/0", "above_valence_band_eV": 1.22, "below_conduction_band_eV": 1.07}, {"charges": "0/-1", "above_valence_band_eV": 1.91, "below_conduction_band_eV": 0.38}]}, "ground_state": {"method": "r²SCAN+rVV10", "program": "our DFT code", "energy_above_hull_meV_per_atom": 60, "magnetic_order": "none"}, "notes_on_the_results": {"notes": ["VASP then ran HSE06 on three of the defect's structures and on the perfect cell, with the atoms held. Those are the states that were stable in r²SCAN or might become so, and the hybrid hasn't tested any other charge. The valence-band top is the perfect cell's highest level, moved by r²SCAN's step from its k-point to the true top, and the gap of 2.3 eV is HSE06's by our DFT code.", "As the Fermi level rises through the gap, the defect's charge goes from +1 to 0, then −1. (+1/0) lies 1.22 eV above the valence-band top and 1.07 eV below the conduction-band bottom. (0/−1) lies 1.91 eV above the valence-band top and 0.38 eV below the conduction-band bottom.", "Counting from the valence-band top, the study from r²SCAN+rVV10's energies, in the same gap, has (+1/0) at 1.19 eV; (0/−1) at 1.59 eV.", "At a charge of +1, it has 1 Nb at 1.92 Å, where S had 1 Nb at 2.33 Å and 3 Ag at 2.51 Å (of which 3 Ag are now 2.90 to 2.97 Å away), and lies 0.5 Å off the site. At a charge of 0, with one unpaired electron and 86% of the atoms' spin on one Nb, it has 1 Nb at 1.98 Å, where S had 1 Nb at 2.33 Å and 3 Ag at 2.51 Å (of which 3 Ag are now 2.72 to 3.18 Å away), and lies 0.8 Å off the site. At a charge of −1, it has 1 Nb at 2.00 Å and 1 Ag at 2.54 Å, where S had 1 Nb at 2.33 Å and 3 Ag at 2.51 Å (of which 2 Ag are now 2.96 to 3.12 Å away), and lies 1.2 Å off the site, and one Ag atom has moved 1.2 Å away from the defect's site."], "on_the_method": {"known_error": "Twenty donors' levels were 0.13 eV from measured ones on average, but the eight deeper than 0.1 eV were 0.3 off and the worst 1.2."}}, "run_times": {"this_property": ["Our DFT code, r²SCAN single point, 2 runs (8 atoms): 8 s (48 k-points) and 15 s (180 k-points) on 4 vCPUs (AMD EPYC).", "Our DFT code, r²SCAN single point with band energies, 3 runs (8 atoms, 48 k-points): from 15 s (bands at 7 k-points) to 20 s (bands at 70 k-points) on 4 vCPUs (AMD EPYC), summing to 52 s.", "Our DFT code, HSE06 single point with band energies (8 atoms, 54 k-points, bands at 4 k-points): 70 s on 16 vCPUs (AMD EPYC).", "Our DFT code, r²SCAN single point with band energies (8 atoms, 108 k-points, bands at 4 k-points): 11 s on 4 vCPUs (AMD EPYC).", "Our DFT code, r²SCAN DFPT Γ-point phonons, permittivity and Born charges with their ground state (8 atoms, 105 k-points, further k-points of its own for the field's response): 35 s on 16 vCPUs (AMD EPYC).", "pydefect, finite-size charge corrections, 13 runs: 2 s each on 4 vCPUs, summing to 26 s.", "Its runs, timed or not, include those on the perfect crystal, and the semilocal search for the defect's structures."]}}